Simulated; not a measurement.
{"formula": "BaMgZnBi2", "space_group": "P3m1", "property": "Bader charges", "method": {"name": "r²SCAN+rVV10, with Bader's analysis of the density", "program": "our DFT code", "known_error": "In our tests on over 100 crystals, our DFT code's and VASP's mean charges of an element differed by 0.01 e in the median, and by about 0.3 e at most, in perchlorates, where our DFT code's match a calculation with all the electrons."}, "notes": ["Sites are numbered by element in the order of the structure's list, and are given only where an element's atoms differ by 0.05 e or more.", "A Bader charge is not an oxidation state: in a salt it's usually smaller, and in an alloy it also counts how the atoms share the space.", "Our own script averages the atoms' charges, and gives any maximum of the density on a bond between two like atoms of a non-metal or metalloid to those atoms.", "Electrons between the atoms, as in an electride, count as an atom's unless the density has a maximum there.", "The values leave out spin–orbit coupling."], "caution": "The crystal's structure or ground state is in some doubt; see the notes after the results.", "values": {"mean_charges_e": {"Ba": 1.28, "Mg": 1.54, "Zn": 0.24, "Bi": -1.53}, "charges_of_unlike_sites_e": {"Bi1": -1.2, "Bi2": -1.86}, "mean_basin_volumes_Å3": {"Ba": 29.6, "Mg": 8.0, "Zn": 21.8, "Bi": 50.5}}, "structure": {"cell": {"a": 4.757, "c": 8.184}, "sites": [["Ba", "1a", 0, 0, 0], ["Mg", "1b", "1/3", "2/3", 0.3815], ["Zn", "1c", "2/3", "1/3", 0.6245], ["Bi", "1b", "1/3", "2/3", 0.7328], ["Bi", "1c", "2/3", "1/3", 0.2722]], "relaxed_in": "r²SCAN+rVV10", "starting_structure": "a calculated one from the Open Quantum Materials Database"}, "ground_state": {"method": "r²SCAN+rVV10", "program": "our DFT code", "energy_above_hull_meV_per_atom": 51, "magnetic_order": "none"}, "notes_on_the_results": {"notes": ["The remaining notes are on the crystal's structure and ground state.", "The ground state's bands, in r²SCAN+rVV10, touch or overlap only slightly, and that functional can close a real gap."]}, "run_times": {"this_property": ["Our DFT code, r²SCAN+rVV10 single point with Bader charges (5 atoms, 648 k-points): 28 s on 4 vCPUs (AMD EPYC)."]}}